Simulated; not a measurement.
{"formula": "BN", "space_group": "F-43m", "property": "the optical frequencies, with the atoms that move in each", "method": {"name": "lattice dynamics at Γ, starting from the crystal as relaxed in r²SCAN+D4", "program": "our DFT code", "run_in": "r²SCAN+D4", "as_run": ["Our DFT code calculated the vibrations at Γ from displacements in r²SCAN+D4, for the relaxed crystal."], "in_general": "The harmonic frequencies at the zone centre of the primitive cell are calculated in the ground state's own method and magnetic order, for a metal or an insulator. They leave out the longitudinal shift, anharmonicity and the rest of the zone, so they can't show that a crystal is stable. Against 15 or more crystals' measurements, r²SCAN's and HSE06's highest frequency was typically 2 or 3% off, more if soft. Our DFT code gives the force constants, or VASP the forces on displaced atoms, from which our own scripts take them. The scripts impose the crystal's symmetry and the acoustic sum rule, and find the modes."}, "notes": ["Our DFT code calculated the vibrations at Γ from displacements in r²SCAN+D4, for the relaxed crystal."], "structure": {"cell": {"a": 3.603}, "sites": [["B", "4a", 0, 0, 0], ["N", "4c", 0.25, 0.25, 0.25]], "relaxed_in": "r²SCAN+D4", "starting_structure": "a measured one from the Crystallography Open Database"}, "values": {"lowest_optical_vibration_at_Γ_in_cm⁻¹": 1051, "highest_vibration_at_Γ_without_the_longitudinal_shift_in_cm⁻¹": 1051}, "notes_on_the_results": {"notes": ["Optical vibrations at Γ in cm⁻¹: 1051 (×3). Its kinetic energy is 56% B and 44% N. In a polar crystal these are the transverse frequencies.", "Each element's frequency in cm⁻¹, if one of its atoms moved in every primitive cell, all in step, with the other atoms held, as a root mean square over sites and directions: B 790 and N 694. That leaves out the forces between an atom and its own copies, the nearest 2.5 Å away, so an atom that moved alone could be far faster. The root mean square of all the frequencies at Γ, with the three acoustic ones as zero, is 743 cm⁻¹."]}, "run_times": {"this_calculation": ["Our DFT code, r²SCAN+D4 finite-difference Γ-point phonons with their ground state (2 atoms, 9×9×9 k-mesh): 7 s on 4 vCPUs (Intel Xeon)."]}}